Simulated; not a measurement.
{"formula": "Rb3Zn2PdF9", "space_group": "P-3m1", "property": "relaxed structure and formation energy", "method": {"name": "r²SCAN", "program": "dft", "known_error": "On oxides and halides in our tests, it missed measured formation enthalpies by 0.07 eV per atom and volumes by 1% on average. Its competing phases and elements may have used any of our builds. Put on one zero, their energies agreed within 0.13 meV per atom in nine of ten, but about one magnetic run in fifty ended in another state."}, "notes": ["A learned potential took the relaxation's first steps, and DFT finished it. No distortion of lower symmetry was looked for, except any that an order of spins or orbitals brings, so the crystal may be unstable against one.", "The hull is built from a list of measured and predicted phases of these elements, in the same method. Most of those were relaxed by a learned potential and then loosely by DFT, which in a few left the potential's cell as it was.", "In our tests the cohesive energies of 22 transition metals missed by 0.4 eV per atom on average, and a compound carries its elements' errors in proportion.", "A label such as Rb1 counts that element's sites, in the structure's order.", "The formation energy is relative to bcc Rb, hcp Zn, fcc Pd (ferromagnetic in r²SCAN, unlike the real metal; the moments lower that metal by about 10 meV per Pd atom) and F₂ molecules.", "Our list of phases has no other structure of this formula, so none was compared.", "Its gap is called direct or indirect in the zone of the magnetic cell, which is twice as large as the crystal's primitive cell and folds its bands.", "r²SCAN can choose the wrong magnetic order, or give one to a crystal that really has none."], "caution": "Some of these results are doubtful; see the notes after them.", "values": {"formation_energy_eV_per_atom": -2.584, "energy_above_hull_meV_per_atom": 9, "cohesive_energy_eV_per_atom": 3.73, "band_gap_eV": 1.94, "gap_is_direct": false, "least_direct_gap_eV": 2.07, "density_g_per_cm3": 5.06, "volume_Å3_per_atom": 14.54, "magnetic_order": "antiferromagnetic", "kind_of_order_is_decided_in_this_method": true, "net_moment_μB_per_formula_unit": 0.0, "dimensions_of_bonding": 3, "is_polar": false, "nearest_neighbours_Å": {"Zn–F": 2.03, "Pd–F": 2.18, "Rb–F": 2.93}, "neighbours": {"Rb1": "12 F (6 at 2.93 and 6 at 2.95 Å) [RbF₁₂ cuboctahedron]", "Rb2": "12 F (6 at 2.95, 3 at 2.96 and 3 at 2.97 Å) [RbF₁₂ cuboctahedron]", "Zn": "6 F (3 at 2.03 and 3 at 2.05 Å) [ZnF₆ octahedron]", "Pd": "6 F at 2.18 Å [PdF₆ octahedron]", "F1": "2 Zn at 2.05 Å (180° apart) and 4 Rb (2 at 2.95 and 2 at 2.97 Å)", "F2": "1 Zn at 2.03 Å, 1 Pd at 2.18 Å (Zn–F–Pd 180°) and 4 Rb (1 at 2.93, 2 at 2.95 and 1 at 2.96 Å)"}, "shortest_distances_of_other_pairs_Å": {"Rb–Zn": 3.57, "Rb–Pd": 3.61}, "lowest_mixture_of_other_formulas": [{"formula": "RbZnF3", "space_group": "Pm-3m", "share_of_atoms": 0.667, "formation_energy_eV_per_atom": -2.817, "structure_is_by_analogy": true}, {"formula": "RbPdF3", "space_group": "Pm-3m", "share_of_atoms": 0.333, "formation_energy_eV_per_atom": -2.143, "structure_is_from": "the Materials Project"}], "energy_above_that_mixture_meV_per_atom": 9}, "structure": {"cell": {"a": 5.898, "c": 7.242}, "sites": [["Rb", "1a", 0, 0, 0], ["Rb", "2d", "1/3", "2/3", 0.3362], ["Zn", "2d", "1/3", "2/3", 0.8427], ["Pd", "1b", 0, 0, 0.5], ["F", "3e", 0.5, 0, 0], ["F", "6i", 0.1729, 0.8271, 0.6767]], "relaxed_in": "r²SCAN", "before_relaxation": {"source": "a calculated one from the Alexandria database", "space_group": "P-3m1", "cell": {"a": 6.008, "c": 7.376}, "sites": [["Rb", "1a", 0, 0, 0], ["Rb", "2d", "1/3", "2/3", 0.3366], ["Zn", "2d", "1/3", "2/3", 0.8421], ["Pd", "1b", 0, 0, 0.5], ["F", "3e", 0.5, 0, 0], ["F", "6i", 0.1725, 0.8275, 0.6764]]}}, "notes_on_the_results": {"notes": ["Through its 6 F, Zn shares corners with 3 Zn (Zn–F–Zn 180°) and 3 Pd. Through its 6 F, Pd shares corners with 6 Zn. That count leaves out Rb.", "A non-collinear magnetic order, of which none was calculated, is likely to be lower.", "Without a U, the gap in r²SCAN of a compound with moments on an open d shell can be several times too narrow."]}, "run_times": {"relaxation_and_ground_state": ["The learned potential PET-MAD, first guess at the structure, which DFT may not use (15 atoms): 9 s on 4 vCPUs (AMD EPYC).", "r²SCAN single point, 4 runs: from 8 s (15 atoms, 4×4×4 k-mesh, light settings) to 57 s (30 atoms, 32 k-points, spin-polarised, light settings) on 4 vCPUs (Intel Xeon), summing to 1.8 min.", "r²SCAN single point, 4 runs (spin-polarised): from 11 s (15 atoms, 240 k-points) to 36 s (30 atoms, 120 k-points) on 16 vCPUs (Intel Xeon), summing to 88 s.", "r²SCAN relaxation (15 atoms, 4×4×4 k-mesh, spin-polarised, 5 steps): 9 s on 16 vCPUs (Intel Xeon).", "r²SCAN single point with band energies, 3 runs (30 atoms, 120 k-points, spin-polarised): from 14 s (bands at 10 k-points) to 55 s (bands at 41 k-points) on 16 vCPUs, summing to 2.0 min.", "Together these used 66 vCPU-minutes."]}}